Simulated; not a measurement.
{"formula": "Mg2WRh3", "space_group": "P4/mmm", "property": "optical response and colour of a metal", "method": {"name": "r²SCAN", "program": "dft", "known_error": "In our tests on 21 metals, its reflectance near 633 nm missed the measured one by 4 percentage points in the median, but by 19 to 28 in copper, TiN and AuAl₂, and in an earlier test by 38 in VN."}, "notes": ["The spectrum is that of independent particles, without local fields or spin–orbit coupling. The free electrons' damping isn't calculated, but taken as 0.1 eV. The transitions between bands are smeared by 0.1 eV, and their lifetimes, which would smooth peaks and dips, are left out.", "A reflectance is a flat surface's at normal incidence, and the colour is that of its mirror reflection in daylight. They and ε are means over polarisations. The film is free-standing and has that mean ε, and the sunlight is AM1.5G. The sphere is far smaller than the wavelength, and a value for a range is a mean over photon energy.", "The lowest plasmon is taken as the first energy at which ε₁ rises through zero with an ε₂ under 2, or under 5 if that zero is sharp. The strongest peak of energy loss can lie far higher. Over 8 eV ε₁ often grazes zero, so the plasmon can be many eV wide, and another zero could have counted. Its energy hasn't been tested against measurement."], "structure": {"cell": {"a": 2.93, "c": 10.258}, "sites": [["Mg", "2g", 0, 0, 0.3396], ["W", "1a", 0, 0, 0], ["Rh", "1d", 0.5, 0.5, 0.5], ["Rh", "2h", 0.5, 0.5, 0.167]], "relaxed_in": "r²SCAN", "starting_structure": "a calculated one from the Alexandria database"}, "values": {"unscreened_plasma_energy_of_free_electrons_eV": 5.94, "least_unscreened_plasma_energy_over_polarisations_eV": 5.6, "polarisation_of_plasmon_and_onset": "none, as they are those of the mean ε", "lowest_plasmon_eV": 12.72, "interband_onset_eV": null, "reflectance_percent": {"450 nm": 53, "550 nm": 58, "633 nm": 64, "650 nm": 64}, "permittivity_at_633_nm": {"ε1": -8.4, "ε2": 23}, "interband_ε2": {"0.5 eV": 42, "0.75 eV": 29, "1 eV": 29, "1.25 eV": 34, "1.5 eV": 31, "2 eV": 21, "3 eV": 13, "5 eV": 8.8}, "plasmonic_quality_−ε1/ε2_at_633_nm": 0.37, "colour_CIELAB": {"L*": 81, "a*": 2, "b*": 5, "C*": 6}, "sunlight_absorbed_by_an_opaque_piece_percent": 36, "daylight_through_a_10_nm_film_percent": 23, "width_of_hyperbolic_range_eV": 0.0, "absorption_of_a_small_sphere_in_water_um2_per_um3": {"400 to 700 nm": 16, "700 to 1350 nm": 4.4}, "mean_interband_ε2_from_800_to_2500_nm": 32}, "ground_state": {"method": "r²SCAN", "program": "dft", "energy_above_hull_meV_per_atom": 90, "magnetic_order": "none"}, "notes_on_the_results": {"notes": ["The free electrons' plasma energy is 5.94 eV (6.1 across c and 5.6 along c). The mean ε₁ first rises through zero at 9.75 eV, but with an ε₂ of 2.8 that is too damped to count as a plasmon. With such a loss a zero counts only if its width is under a fifth of its energy, and this one's width is more than that energy. The lowest zero that is sharp, or has little loss, is the plasmon at 12.72 eV.", "The mean ε₂ of the transitions between bands is already over 1 at 0.3 eV, the lowest energy that is looked at, so no onset is given. A clear window, in which it stays under 1 just above the plasmon, is looked for only where the plasmon lies under 5 eV.", "At 633 nm, depending on the polarisation, it reflects 63% across c and 67% along c, a contrast of 4 points.", "The absorption of a small sphere of it in water has no strong, clear peak between 0.5 and 5 eV, but rises to 61 μm² per μm³ by 5 eV. The sphere's plasmon needs ε₁ near −3.5 and a small ε₂.", "From 3.17 eV to 4.16 eV, ε₁ is negative for one polarisation and positive for another, and that is the widest of several such stretches. But to count as hyperbolic it has to be larger in size than ε₂ in both, and no such range is 0.05 eV wide. Within that stretch it comes nearest at 3.67 eV, where ε is −3.7 + 12i across c and 3.9 + 12i along c."]}, "run_times": {"this_property": ["r²SCAN single point with independent-particle optics (6 atoms, 726 k-points, 363-point k-mesh for the optics, 92 bands, k·p interpolation between the k-points): 57 s on 4 vCPUs (AMD EPYC)."]}}